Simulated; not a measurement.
{"formula": "CoNiP2", "space_group": "Pmc2_1", "property": "Bader charges", "method": {"name": "r²SCAN, with Bader's analysis of the density", "program": "our DFT code", "known_error": "In our tests on over 100 crystals, our DFT code's and VASP's mean charges of an element differed by 0.01 e in the median, and by about 0.3 e at most, in perchlorates, where our DFT code's match a calculation with all the electrons."}, "notes": ["A Bader charge is not an oxidation state: in a salt it's usually smaller, and in an alloy it also counts how the atoms share the space.", "Our own script averages the atoms' charges, and gives any maximum of the density on a bond between two like atoms of a non-metal or metalloid to those atoms.", "Electrons between the atoms, as in an electride, count as an atom's unless the density has a maximum there.", "The remaining notes are on the crystal's structure and ground state.", "r²SCAN puts the magnetic metals Cr, Fe and Co too low in energy beside many of their compounds, so one that has been made can seem unstable, most of all where that element is among its competing phases."], "caution": "The crystal's structure or ground state is in some doubt; see the notes after the results.", "structure": {"cell": {"a": 3.326, "b": 5.738, "c": 4.956}, "sites": [["Co", "2a", 0, 0.037, 0], ["Ni", "2b", 0.5, 0.4655, 0.0094], ["P", "2a", 0, 0.3247, 0.3], ["P", "2b", 0.5, 0.1635, 0.7126]], "relaxed_in": "r²SCAN", "starting_structure": "a guess, made by putting other elements into another crystal's structure, and relaxing or resizing it with learned potentials"}, "values": {"mean_charges_e": {"Co": 0.27, "Ni": 0.25, "P": -0.26}, "mean_basin_volumes_Å3": {"Co": 9.5, "Ni": 9.7, "P": 14.0}}, "ground_state": {"method": "r²SCAN", "program": "our DFT code", "energy_above_hull_meV_per_atom": 90, "magnetic_order": "antiferromagnetic"}, "notes_on_the_results": {"notes": ["The remaining notes are on the crystal's structure and ground state.", "DFT often gives a metal weak moments that the real one lacks, so this one's may not be real."]}, "run_times": {"this_property": ["Our DFT code, r²SCAN single point with Bader charges (16 atoms, 504 k-points, spin-polarised): 65 s on 16 vCPUs (AMD EPYC)."]}}